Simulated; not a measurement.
{"material": "amorphous Hf₁O₁.₂₂N₀.₅₂ on Si₃Ge", "family": "amorphous insulators on silicon, germanium and other cubic channels", "design": {"channel": "Si3Ge", "host": "Hf", "guest": "Hf", "share": 0.5, "nitrogen": 0.3}, "what": "one periodic stack of amorphous Hf₁O₁.₂₂N₀.₅₂ and Si₃Ge(001), with two interfaces", "formula": "Hf42Ge24N26O61Si64", "method": "A stack is periodic, with two abrupt interfaces on Si₃Ge(001), and has no native oxide, interlayer, hydrogen or fixed charge. The insulator has just enough extra anions to take the electrons of the faces' cut bonds. The channel is an unstrained, ordered cell of eight atoms, and not a random alloy. The insulator was melted and quenched between the faces by the learned potential PET-MAD, with every mass set to 25 u, under restraints that keep the channel whole, its back bonds free of anions, the anions apart and the film unpolarised. Then r²SCAN relaxed it for up to about eight steps at one k-point, with the channel's inner planes held, and lined up the two sides by the potentials at their atoms. The insulator's edges are medians over 6 cells of the glass alone, which PET-MAD quenched and r²SCAN relaxed. They are from PBE0 with 1/ε∞ of exact exchange, in one snapshot of PET-MAD's zero-point and 300 K vibrations. The channel's edges are HSE06's at r²SCAN's lattice, with the valence edge raised as spin–orbit coupling raises r²SCAN's. The code is our DFT code, but for the channel's lattice and spin–orbit shift and the glass's ε∞, which are VASP's.", "check_against_measurements": {"summary": "This method failed its check, against internal photoemission from one group on 12 channels and photoemission from seven groups on silicon. Between channels, a change in the insulator's conduction edge over the channel's valence edge was 0.68 eV off (root mean square), where 0.5 was allowed and predicting no change gives 0.70. A change of insulator was 0.69 eV off for electrons, against 0.64, and 0.87 for holes, against 0.92. Without silica, both were about twice as far off as predicting no change. Against internal photoemission, the conduction edges of insulators other than silica lay 0.5 eV too low on silicon, on average, and 0.5 eV too high on germanium. Barriers for holes were 0.7 eV too high on average, and Al₂O₃'s and HfO₂'s on silicon 0.9 to 2.3 eV too high. Nine of the alloy channels weren't compared, SiGe among them. The channel's gap, which the barrier for electrons subtracts, is unchecked, as are the density, the permittivity and the bonds.", "properties": {}}, "caveats": ["The potential feels no long-range field, and it sets where the ions near the interface end up, and so the interface's dipole. Melting eight pairs again in r²SCAN moved their mean barriers by up to 0.7 eV, and the standard errors leave that out.", "A stack has a gap if r²SCAN gives it over 0.3 eV at its one k-point. The others are averaged in, and the mean is unsound if they are the majority.", "By our own rule, a cell is partly crystallised if its cations' strongest Bragg peak is over half a perfect crystal's. Glassy ones have 0.15 to 0.4 of it, and some lie between.", "The hybrid's gaps of these glasses can miss those of real films by about 2 eV either way. Silica's is 9.9 eV against a measured 8.9 (Afanas'ev and Stesmans, 2000)."], "against_photoemission": "This very pair wasn't compared. In the check's HfO₂ on Si, the insulator's conduction edge over the channel's valence edge is 0.65 eV below the median of 3 series of measurements (whose values span 0.1 eV), and the barrier for holes is 1.12 eV above the median of 6 series of measurements (whose values span 0.6 eV). Nitrogen moves the valence edge, and this design may miss by another amount.", "this_stack": {"electron_barrier_ev": 1.066, "hole_barrier_ev": 2.328, "r2scan_gap_at_one_k_point_ev": 0.28}, "mean_of_all_stacks": {"electron_barrier_ev": 1.477, "hole_barrier_ev": 1.916, "percent_with_a_gap": 70.0}, "partly_crystallised": false, "strongest_bragg_peak_of_the_cations": 0.381, "mean_atom_of_the_channel_faces": {"bonds_to_insulator_anions": 1.875, "bonds_to_insulator_cations": 0.0, "bonds_along_the_face": 0.125, "share_with_under_four_bonds": 0.0}, "largest_force_left_ev_angstrom": 0.159, "quench_ps": 13.8, "structure_from_learned_potential": {"lattice_angstrom": [[10.99, 0.0, 0.0], [0.0, 10.99, 0.0], [0.0, 0.0, 29.92]], "sites_fractional": [["Si", 0.0517, 0.0635, 0.4623], ["Si", 0.2297, 0.2195, 0.4651], ["Si", 0.9729, 0.4592, 0.4656], ["Si", 0.2642, 0.7733, 0.4596], ["Si", 0.4638, 0.9779, 0.4493], ["Si", 0.7877, 0.2445, 0.466], ["Si", 0.528, 0.5228, 0.4574], ["Si", 0.7378, 0.7312, 0.455], ["Ge", 0.1255, 0.3684, 0.4179], ["Si", 0.3603, 0.1267, 0.4098], ["Ge", 0.1161, 0.882, 0.4172], ["Si", 0.3751, 0.6267, 0.4148], ["Ge", 0.6317, 0.3591, 0.4195], ["Si", 0.8902, 0.128, 0.4119], ["Ge", 0.623, 0.8711, 0.411], ["Si", 0.877, 0.6103, 0.4149], ["Si", 0.0039, 0.2544, 0.3663], ["Ge", 0.2423, 0.9958, 0.3653], ["Si", 0.9967, 0.7463, 0.3701], ["Ge", 0.2493, 0.4986, 0.3695], ["Si", 0.4989, 0.2486, 0.3691], ["Ge", 0.7549, 0.0027, 0.3681], ["Si", 0.4968, 0.7465, 0.3662], ["Ge", 0.747, 0.4932, 0.3682], ["Si", 0.1236, 0.1264, 0.3214], ["Si", 0.3764, 0.3736, 0.3214], ["Si", 0.1236, 0.6264, 0.3214], ["Si", 0.3764, 0.8736, 0.3214], ["Si", 0.6236, 0.1264, 0.3214], ["Si", 0.8764, 0.3736, 0.3214], ["Si", 0.6236, 0.6264, 0.3214], ["Si", 0.8764, 0.8736, 0.3214], ["Si", 0.9986, 0.0014, 0.2765], ["Si", 0.2514, 0.2486, 0.2765], ["Si", 0.9986, 0.5014, 0.2765], ["Si", 0.2514, 0.7486, 0.2765], ["Si", 0.4986, 0.0014, 0.2765], ["Si", 0.7514, 0.2486, 0.2765], ["Si", 0.4986, 0.5014, 0.2765], ["Si", 0.7514, 0.7486, 0.2765], ["Ge", 0.1236, 0.3736, 0.2306], ["Si", 0.3764, 0.1264, 0.2306], ["Ge", 0.1236, 0.8736, 0.2306], ["Si", 0.3764, 0.6264, 0.2306], ["Ge", 0.6236, 0.3736, 0.2306], ["Si", 0.8764, 0.1264, 0.2306], ["Ge", 0.6236, 0.8736, 0.2306], ["Si", 0.8764, 0.6264, 0.2306], ["Si", 0.9986, 0.2486, 0.1837], ["Ge", 0.2514, 0.0014, 0.1837], ["Si", 0.9986, 0.7486, 0.1837], ["Ge", 0.2514, 0.5014, 0.1837], ["Si", 0.4986, 0.2486, 0.1837], ["Ge", 0.7514, 0.0014, 0.1837], ["Si", 0.4986, 0.7486, 0.1837], ["Ge", 0.7514, 0.5014, 0.1837], ["Si", 0.1236, 0.1264, 0.1377], ["Si", 0.3764, 0.3736, 0.1377], ["Si", 0.1236, 0.6264, 0.1377], ["Si", 0.3764, 0.8736, 0.1377], ["Si", 0.6236, 0.1264, 0.1377], ["Si", 0.8764, 0.3736, 0.1377], ["Si", 0.6236, 0.6264, 0.1377], ["Si", 0.8764, 0.8736, 0.1377], ["Si", 0.9987, 0.0008, 0.0902], ["Si", 0.2445, 0.2515, 0.0941], ["Si", 0.0011, 0.5013, 0.0918], ["Si", 0.2476, 0.7521, 0.0892], ["Si", 0.4967, 0.0031, 0.0912], ["Si", 0.7574, 0.2427, 0.0906], ["Si", 0.4983, 0.5066, 0.0922], ["Si", 0.7457, 0.7571, 0.0942], ["Ge", 0.1185, 0.3665, 0.0444], ["Si", 0.3657, 0.13, 0.0488], ["Ge", 0.1213, 0.8805, 0.0402], ["Si", 0.3805, 0.6356, 0.0434], ["Ge", 0.6302, 0.3754, 0.0498], ["Si", 0.8827, 0.1222, 0.0397], ["Ge", 0.628, 0.8823, 0.0441], ["Si", 0.8809, 0.6429, 0.0518], ["Si", 0.0158, 0.2319, 0.991], ["Ge", 0.2306, 0.0326, 0.9925], ["Si", 0.967, 0.7758, 0.9985], ["Ge", 0.2863, 0.465, 0.0044], ["Si", 0.4856, 0.265, 0.0085], ["Ge", 0.7712, 0.9773, 0.9873], ["Si", 0.5292, 0.7392, 0.9981], ["Ge", 0.7428, 0.5321, 0.0074], ["N", 0.3382, 0.7726, 0.8449], ["Hf", 0.283, 0.9267, 0.635], ["Hf", 0.3799, 0.3706, 0.5578], ["O", 0.2043, 0.7276, 0.5059], ["Hf", 0.1054, 0.6599, 0.6594], ["Hf", 0.6292, 0.5696, 0.9184], ["O", 0.4829, 0.4832, 0.5098], ["N", 0.4998, 0.5158, 0.6029], ["O", 0.1309, 0.6664, 0.7275], ["Hf", 0.2294, 0.143, 0.9038], ["Hf", 0.3627, 0.3996, 0.9085], ["O", 0.8248, 0.3258, 0.595], ["O", 0.9868, 0.5308, 0.8922], ["O", 0.5097, 0.0622, 0.4895], ["N", 0.7705, 0.7979, 0.7545], ["N", 0.0125, 0.8154, 0.7815], ["O", 0.0086, 0.5654, 0.609], ["O", 0.6432, 0.3158, 0.7706], ["O", 0.6288, 0.2055, 0.8465], ["Hf", 0.6349, 0.6585, 0.7546], ["Hf", 0.9534, 0.3845, 0.6435], ["O", 0.3219, 0.0897, 0.6609], ["Hf", 0.1834, 0.4787, 0.7431], ["Hf", 0.1194, 0.6264, 0.5518], ["O", 0.5767, 0.5768, 0.8091], ["O", 0.7851, 0.4929, 0.655], ["N", 0.8956, 0.3399, 0.4876], ["O", 0.1539, 0.3405, 0.7882], ["Hf", 0.3767, 0.8486, 0.9103], ["N", 0.3027, 0.5998, 0.7721], ["Hf", 0.1119, 0.9363, 0.7392], ["N", 0.4178, 0.8038, 0.6537], ["O", 0.4819, 0.763, 0.7577], ["N", 0.9294, 0.8092, 0.5877], ["Hf", 0.8511, 0.3976, 0.9063], ["N", 0.7668, 0.0814, 0.7414], ["Hf", 0.9863, 0.9553, 0.627], ["O", 0.9269, 0.301, 0.9556], ["O", 0.5084, 0.9313, 0.8647], ["O", 0.4529, 0.5691, 0.9], ["Hf", 0.5854, 0.6158, 0.5435], ["O", 0.9598, 0.9936, 0.6929], ["O", 0.5674, 0.1698, 0.9797], ["O", 0.7076, 0.7243, 0.8935], ["Hf", 0.703, 0.4035, 0.7136], ["N", 0.5497, 0.2624, 0.5759], ["O", 0.9833, 0.0593, 0.7798], ["Hf", 0.6208, 0.1249, 0.7851], ["O", 0.0533, 0.2348, 0.675], ["O", 0.2677, 0.5318, 0.5667], ["N", 0.6333, 0.3674, 0.9117], ["O", 0.0292, 0.5379, 0.5066], ["O", 0.2749, 0.739, 0.9458], ["O", 0.1451, 0.0332, 0.6057], ["N", 0.882, 0.0651, 0.5937], ["Hf", 0.4239, 0.9061, 0.7998], ["Hf", 0.6909, 0.9361, 0.7091], ["O", 0.8082, 0.5431, 0.9484], ["Hf", 0.9352, 0.1519, 0.7246], ["O", 0.7076, 0.0352, 0.9302], ["N", 0.2999, 0.9965, 0.9369], ["O", 0.0722, 0.4799, 0.686], ["Hf", 0.3746, 0.6578, 0.6092], ["Hf", 0.2586, 0.184, 0.7888], ["O", 0.2231, 0.5538, 0.8581], ["N", 0.337, 0.3117, 0.6249], ["O", 0.0434, 0.5567, 0.7929], ["Hf", 0.5841, 0.192, 0.9146], ["Hf", 0.6182, 0.3911, 0.8356], ["O", 0.6717, 0.9401, 0.5614], ["O", 0.7344, 0.5789, 0.5757], ["Hf", 0.9314, 0.6712, 0.7484], ["O", 0.5967, 0.0309, 0.6595], ["Hf", 0.825, 0.6825, 0.6247], ["N", 0.29, 0.273, 0.5129], ["Hf", 0.6827, 0.9061, 0.8841], ["Hf", 0.1828, 0.2044, 0.631], ["O", 0.7043, 0.9957, 0.8251], ["Hf", 0.0769, 0.4213, 0.8449], ["Hf", 0.8536, 0.9323, 0.5403], ["O", 0.3192, 0.3678, 0.7217], ["O", 0.4543, 0.0237, 0.5903], ["Hf", 0.1642, 0.7217, 0.8112], ["N", 0.2642, 0.8653, 0.7674], ["O", 0.4257, 0.1084, 0.7935], ["O", 0.0222, 0.6843, 0.959], ["O", 0.8583, 0.3123, 0.7022], ["N", 0.7543, 0.1581, 0.5122], ["N", 0.6133, 0.6167, 0.9843], ["N", 0.8667, 0.8498, 0.9624], ["Hf", 0.1602, 0.6353, 0.9176], ["O", 0.8613, 0.8672, 0.8622], ["O", 0.4919, 0.7545, 0.568], ["Hf", 0.4802, 0.1696, 0.6349], ["O", 0.3723, 0.8732, 0.4694], ["O", 0.2982, 0.5884, 0.6697], ["O", 0.5192, 0.8123, 0.9492], ["O", 0.9348, 0.7023, 0.6811], ["N", 0.6298, 0.6332, 0.4761], ["O", 0.2014, 0.3241, 0.8832], ["Hf", 0.3246, 0.7382, 0.7202], ["Hf", 0.8982, 0.7235, 0.9052], ["N", 0.3986, 0.3616, 0.9771], ["N", 0.9869, 0.0484, 0.5126], ["O", 0.2021, 0.0939, 0.8407], ["O", 0.9344, 0.3187, 0.8547], ["O", 0.56, 0.539, 0.7104], ["N", 0.167, 0.8529, 0.679], ["O", 0.0578, 0.2944, 0.592], ["O", 0.7476, 0.5015, 0.8609], ["O", 0.5556, 0.9703, 0.7517], ["O", 0.7866, 0.5466, 0.7487], ["Hf", 0.5695, 0.8825, 0.6163], ["O", 0.434, 0.4026, 0.8404], ["Hf", 0.5984, 0.103, 0.5419], ["Hf", 0.659, 0.3994, 0.6085], ["Hf", 0.4228, 0.4317, 0.6731], ["O", 0.4048, 0.2137, 0.9015], ["O", 0.1793, 0.1068, 0.7391], ["O", 0.8064, 0.8097, 0.4931], ["Hf", 0.9196, 0.206, 0.5513], ["Hf", 0.4006, 0.5946, 0.8301], ["N", 0.7058, 0.8017, 0.6528], ["Hf", 0.862, 0.9281, 0.7967], ["N", 0.1243, 0.1477, 0.9641], ["N", 0.5808, 0.3211, 0.6666], ["O", 0.2028, 0.7405, 0.6024], ["O", 0.0681, 0.7448, 0.8715], ["O", 0.2266, 0.4868, 0.9474]]}, "structure_after_r2scan": {"lattice_angstrom": [[10.99, 0.0, 0.0], [0.0, 10.99, 0.0], [0.0, 0.0, 29.92]], "sites_fractional": [["Si", 0.0524, 0.0611, 0.4639], ["Si", 0.2293, 0.2142, 0.4681], ["Si", 0.9735, 0.4599, 0.4665], ["Si", 0.2668, 0.7709, 0.4607], ["Si", 0.4637, 0.9768, 0.4508], ["Si", 0.7881, 0.2448, 0.4678], ["Si", 0.5282, 0.52, 0.4594], ["Si", 0.7361, 0.7275, 0.4578], ["Ge", 0.1278, 0.3663, 0.4194], ["Si", 0.3605, 0.1275, 0.4114], ["Ge", 0.1157, 0.88, 0.4179], ["Si", 0.3758, 0.6239, 0.4155], ["Ge", 0.6306, 0.3578, 0.4196], ["Si", 0.889, 0.1256, 0.4125], ["Ge", 0.6244, 0.8708, 0.4129], ["Si", 0.877, 0.6106, 0.4163], ["Si", 0.0037, 0.2531, 0.3675], ["Ge", 0.243, 0.9964, 0.3664], ["Si", 0.9964, 0.7452, 0.3705], ["Ge", 0.2486, 0.4976, 0.3699], ["Si", 0.4979, 0.2467, 0.3694], ["Ge", 0.7541, 0.002, 0.3684], ["Si", 0.4977, 0.7466, 0.3674], ["Ge", 0.7478, 0.4936, 0.369], ["Si", 0.1236, 0.1264, 0.3214], ["Si", 0.3764, 0.3736, 0.3214], ["Si", 0.1236, 0.6264, 0.3214], ["Si", 0.3764, 0.8736, 0.3214], ["Si", 0.6236, 0.1264, 0.3214], ["Si", 0.8764, 0.3736, 0.3214], ["Si", 0.6236, 0.6264, 0.3214], ["Si", 0.8764, 0.8736, 0.3214], ["Si", 0.9986, 0.0014, 0.2765], ["Si", 0.2514, 0.2486, 0.2765], ["Si", 0.9986, 0.5014, 0.2765], ["Si", 0.2514, 0.7486, 0.2765], ["Si", 0.4986, 0.0014, 0.2765], ["Si", 0.7514, 0.2486, 0.2765], ["Si", 0.4986, 0.5014, 0.2765], ["Si", 0.7514, 0.7486, 0.2765], ["Ge", 0.1236, 0.3736, 0.2306], ["Si", 0.3764, 0.1264, 0.2306], ["Ge", 0.1236, 0.8736, 0.2306], ["Si", 0.3764, 0.6264, 0.2306], ["Ge", 0.6236, 0.3736, 0.2306], ["Si", 0.8764, 0.1264, 0.2306], ["Ge", 0.6236, 0.8736, 0.2306], ["Si", 0.8764, 0.6264, 0.2306], ["Si", 0.9986, 0.2486, 0.1837], ["Ge", 0.2514, 0.0014, 0.1837], ["Si", 0.9986, 0.7486, 0.1837], ["Ge", 0.2514, 0.5014, 0.1837], ["Si", 0.4986, 0.2486, 0.1837], ["Ge", 0.7514, 0.0014, 0.1837], ["Si", 0.4986, 0.7486, 0.1837], ["Ge", 0.7514, 0.5014, 0.1837], ["Si", 0.1236, 0.1264, 0.1377], ["Si", 0.3764, 0.3736, 0.1377], ["Si", 0.1236, 0.6264, 0.1377], ["Si", 0.3764, 0.8736, 0.1377], ["Si", 0.6236, 0.1264, 0.1377], ["Si", 0.8764, 0.3736, 0.1377], ["Si", 0.6236, 0.6264, 0.1377], ["Si", 0.8764, 0.8736, 0.1377], ["Si", 0.9997, 0.9997, 0.0905], ["Si", 0.2447, 0.2508, 0.0938], ["Si", 0.0012, 0.5007, 0.0926], ["Si", 0.2479, 0.7526, 0.0898], ["Si", 0.4967, 0.0025, 0.0916], ["Si", 0.7578, 0.2428, 0.0917], ["Si", 0.4982, 0.5076, 0.0931], ["Si", 0.746, 0.7573, 0.0944], ["Ge", 0.1175, 0.3689, 0.0445], ["Si", 0.3669, 0.1279, 0.0487], ["Ge", 0.1257, 0.8821, 0.0401], ["Si", 0.3804, 0.6372, 0.0439], ["Ge", 0.6291, 0.3746, 0.0516], ["Si", 0.8835, 0.1236, 0.0409], ["Ge", 0.6271, 0.8825, 0.044], ["Si", 0.8801, 0.6399, 0.0526], ["Si", 0.0174, 0.2305, 0.9927], ["Ge", 0.2317, 0.0375, 0.9912], ["Si", 0.9702, 0.7736, 0.0014], ["Ge", 0.2879, 0.466, 0.0067], ["Si", 0.4876, 0.264, 0.0102], ["Ge", 0.7731, 0.9797, 0.9898], ["Si", 0.529, 0.7391, 0.9983], ["Ge", 0.7366, 0.5303, 0.0107], ["N", 0.3396, 0.7813, 0.8453], ["Hf", 0.2859, 0.9227, 0.6338], ["Hf", 0.3829, 0.3648, 0.5598], ["O", 0.2081, 0.7257, 0.5073], ["Hf", 0.1069, 0.6616, 0.66], ["Hf", 0.6314, 0.5672, 0.9191], ["O", 0.4856, 0.4755, 0.5115], ["N", 0.5036, 0.5088, 0.6052], ["O", 0.1353, 0.669, 0.7275], ["Hf", 0.2248, 0.1486, 0.9006], ["Hf", 0.3777, 0.4034, 0.9111], ["O", 0.8279, 0.318, 0.5984], ["O", 0.998, 0.5316, 0.8947], ["O", 0.5076, 0.0596, 0.4918], ["N", 0.7761, 0.7971, 0.757], ["N", 0.0155, 0.8157, 0.783], ["O", 0.013, 0.5625, 0.6102], ["O", 0.6448, 0.3151, 0.7721], ["O", 0.639, 0.2066, 0.8489], ["Hf", 0.6399, 0.6581, 0.7558], ["Hf", 0.9574, 0.3829, 0.6445], ["O", 0.3213, 0.0847, 0.6619], ["Hf", 0.187, 0.4814, 0.7431], ["Hf", 0.1246, 0.6218, 0.5528], ["O", 0.5875, 0.5797, 0.8125], ["O", 0.7889, 0.4889, 0.6571], ["N", 0.8943, 0.3417, 0.4886], ["O", 0.1568, 0.3436, 0.788], ["Hf", 0.3767, 0.8527, 0.9109], ["N", 0.3041, 0.6013, 0.773], ["Hf", 0.114, 0.9355, 0.74], ["N", 0.4195, 0.7992, 0.6563], ["O", 0.4836, 0.76, 0.7629], ["N", 0.9332, 0.8068, 0.5905], ["Hf", 0.8772, 0.4018, 0.907], ["N", 0.7754, 0.0833, 0.745], ["Hf", 0.9912, 0.9533, 0.6287], ["O", 0.9266, 0.2958, 0.9575], ["O", 0.5087, 0.941, 0.8671], ["O", 0.4551, 0.5831, 0.9], ["Hf", 0.5876, 0.6079, 0.5462], ["O", 0.9539, 0.9906, 0.6942], ["O", 0.5718, 0.1753, 0.9795], ["O", 0.7216, 0.7232, 0.8951], ["Hf", 0.7092, 0.4019, 0.7156], ["N", 0.5511, 0.2546, 0.5792], ["O", 0.9897, 0.0571, 0.7818], ["Hf", 0.6281, 0.1245, 0.7865], ["O", 0.0551, 0.2299, 0.6726], ["O", 0.2721, 0.5272, 0.5684], ["N", 0.5807, 0.3733, 0.911], ["O", 0.0336, 0.5349, 0.5077], ["O", 0.2739, 0.748, 0.9478], ["O", 0.1492, 0.0282, 0.6043], ["N", 0.8857, 0.0625, 0.5953], ["Hf", 0.4263, 0.9124, 0.7999], ["Hf", 0.7039, 0.9383, 0.7105], ["O", 0.796, 0.5151, 0.9533], ["Hf", 0.9456, 0.1517, 0.7261], ["O", 0.7065, 0.0301, 0.9331], ["N", 0.2966, 0.0012, 0.9353], ["O", 0.0739, 0.4796, 0.6876], ["Hf", 0.3775, 0.6499, 0.612], ["Hf", 0.2698, 0.1956, 0.7807], ["O", 0.2254, 0.5658, 0.8586], ["N", 0.3396, 0.3081, 0.6281], ["O", 0.0493, 0.5589, 0.7933], ["Hf", 0.5734, 0.1909, 0.914], ["Hf", 0.6116, 0.389, 0.8367], ["O", 0.6756, 0.9382, 0.5644], ["O", 0.7374, 0.5726, 0.5772], ["Hf", 0.9344, 0.6712, 0.7494], ["O", 0.6022, 0.0272, 0.6615], ["Hf", 0.8263, 0.6775, 0.6261], ["N", 0.2879, 0.2644, 0.5174], ["Hf", 0.6816, 0.9063, 0.886], ["Hf", 0.1844, 0.2007, 0.6282], ["O", 0.7048, 0.9921, 0.827], ["Hf", 0.093, 0.4237, 0.8448], ["Hf", 0.8565, 0.927, 0.5427], ["O", 0.3254, 0.3566, 0.7269], ["O", 0.455, 0.0165, 0.5934], ["Hf", 0.1674, 0.7242, 0.8129], ["N", 0.2688, 0.8694, 0.7668], ["O", 0.4337, 0.1122, 0.7902], ["O", 0.0231, 0.6842, 0.9609], ["O", 0.8655, 0.3111, 0.7055], ["N", 0.7532, 0.1601, 0.514], ["N", 0.6119, 0.6158, 0.985], ["N", 0.8722, 0.8538, 0.9665], ["Hf", 0.1645, 0.6382, 0.9197], ["O", 0.8678, 0.8852, 0.8668], ["O", 0.4978, 0.7464, 0.5715], ["Hf", 0.4819, 0.1627, 0.6374], ["O", 0.3726, 0.8722, 0.471], ["O", 0.303, 0.5804, 0.6723], ["O", 0.5214, 0.8149, 0.9499], ["O", 0.936, 0.6981, 0.6823], ["N", 0.6284, 0.6293, 0.4782], ["O", 0.2074, 0.3332, 0.8865], ["Hf", 0.3295, 0.7385, 0.7214], ["Hf", 0.9077, 0.7455, 0.907], ["N", 0.3977, 0.3615, 0.981], ["N", 0.9853, 0.0462, 0.5139], ["O", 0.2158, 0.1118, 0.8357], ["O", 0.9555, 0.3166, 0.8561], ["O", 0.5624, 0.5359, 0.713], ["N", 0.1645, 0.8546, 0.6783], ["O", 0.0604, 0.2957, 0.5912], ["O", 0.7478, 0.4803, 0.867], ["O", 0.5667, 0.9667, 0.7526], ["O", 0.7904, 0.546, 0.7514], ["Hf", 0.5738, 0.8772, 0.6192], ["O", 0.4285, 0.4112, 0.8386], ["Hf", 0.6005, 0.0978, 0.5434], ["Hf", 0.661, 0.3906, 0.6106], ["Hf", 0.426, 0.4238, 0.6765], ["O", 0.3985, 0.211, 0.9021], ["O", 0.17, 0.1125, 0.7372], ["O", 0.8044, 0.8011, 0.4974], ["Hf", 0.9211, 0.2042, 0.5526], ["Hf", 0.4075, 0.6028, 0.8297], ["N", 0.7086, 0.7953, 0.6555], ["Hf", 0.8668, 0.9318, 0.799], ["N", 0.1261, 0.1512, 0.9649], ["N", 0.5847, 0.3164, 0.6693], ["O", 0.2082, 0.7366, 0.6034], ["O", 0.0729, 0.7525, 0.8737], ["O", 0.2373, 0.4953, 0.9494]]}, "definitions": "The barrier for holes is the channel's valence edge less the insulator's, and that for electrons is the insulator's conduction edge less the channel's. By our own rule, the glass's valence edge passes over one filled level for every 20 anions, which in oxides usually puts it 0.2 to 0.7 eV under the highest, and with nitrogen can put it further. Its conduction edge passes over up to as many empty levels that are spread over fewer than ten atoms.", "run_times": ["r²SCAN and HSE06 on the channel's crystal in our DFT code (8 atoms): 120 s on 16 vCPUs (Intel Xeon).", "melt, quench and vibrations of the glass with PET-MAD, 6 runs (104 atoms): 945 to 2,884 s each on 4 vCPUs (AMD EPYC, Intel Xeon).", "r²SCAN relaxation of the glass in our DFT code, 6 runs (104 atoms): 218 to 362 s each on 16 vCPUs (AMD EPYC, Intel Xeon).", "levels of the glass in our DFT code, once with HSE06 and twice with dielectric-dependent PBE0, 6 runs (104 atoms): 527 to 971 s each on 16 vCPUs (AMD EPYC, Intel Xeon).", "melt and quench of the insulator on the channel with PET-MAD, 10 runs (217 atoms): 574 to 1,238 s each on 16 vCPUs (AMD EPYC, Intel Xeon).", "r²SCAN relaxation of the stack in our DFT code, 10 runs (217 atoms): 210 to 657 s each on 16 vCPUs (AMD EPYC, Intel Xeon)."]}